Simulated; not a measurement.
{"formula": "Ba3Mn3N5", "space_group": "P-1", "property": "orbital make-up of the electronic states", "method": {"name": "r²SCAN, with Löwdin's projections of the states", "program": "our DFT code", "known_error": "In our tests on 61 crystals, our DFT code and VASP agreed within 0.05 eV on a centre and 1 point on a share nine times in ten, but another choice of orbitals often changes a share by 10 to 60% of itself, and typically moves a centre by 0.1 eV, or by 0.3 for an early metal's d and 0.7 for a metal's p."}, "notes": ["Our DFT code projects the states on free atoms' orbitals, made orthogonal by Löwdin's method, and our own script averages over energy, so counts and shares are approximate.", "A shell's centre is the mean energy of the middle 80% of its filled states, over all its element's atoms, and its marks are the means around their 10% and 90% points. Its count includes its share of the bonds, so a formally empty shell has one too.", "What a shell has below the lowest energy that is counted, as in the 2s bands of N, O and F, is left out, so its count can be short.", "Energies are from the valence-band top, and states are counted down to −12 eV, or −17 for Ba 5p. A shell may have gaps between its marks, so its centre is a mean and needn't be a level. Weight in a distant band can pull a mark far out, and the centre too.", "The shares of the highest filled and the lowest empty state are means over any states that are degenerate with them. Those within 0.3 eV can differ, since a flatter band nearby can outweigh that state.", "The rest of the states lies in shells that aren't named, such as most elements' outer s, or in no orbital, as between the atoms. Most metals' empty p shells aren't projected on, so their neighbours' counts and shares take in part of that weight.", "The empty d shell of Ba is projected on for the shares, and not for the counts.", "The d shell of Ba is wide enough to take in part of the neighbours' states, so its weight in the filled states can be too high.", "These states are calculated without spin–orbit coupling, which would split Ba 5p.", "The remaining notes are on the crystal's structure and ground state.", "r²SCAN can choose the wrong magnetic order, or give one to a crystal that really has none."], "caution": "The crystal's structure or ground state is in some doubt; see the notes after the results.", "values": {"filled_shells": {"Ba 5p": {"electrons_per_atom": 5.9, "centre_eV": -13.48, "lower_mark_eV": -14.9, "upper_mark_eV": -12.5}, "Mn 3d": {"electrons_per_atom": 5.3, "centre_eV": -2.97, "lower_mark_eV": -5.3, "upper_mark_eV": -0.6}, "N 2p": {"electrons_per_atom": 4.3, "centre_eV": -3.78, "lower_mark_eV": -5.4, "upper_mark_eV": -1.4}}, "shares_within_0.3_eV_of_the_valence_band_top_percent": {"Mn 3d": 55, "N 2p": 29, "Ba 5d": 10, "the rest": 7}, "shares_within_0.3_eV_of_the_conduction_band_bottom_percent": {"Mn 3d": 52, "N 2p": 25, "Ba 5d": 15, "the rest": 8}, "shares_of_the_highest_filled_state_percent": {"Mn 3d": 53, "N 2p": 31, "Ba 5d": 9, "the rest": 7}, "shares_of_the_lowest_empty_state_percent": {"Mn 3d": 52, "N 2p": 22, "Ba 5d": 18, "the rest": 8}}, "structure": {"cell": {"a": 5.923, "b": 8.029, "c": 8.866, "alpha": 103.99, "beta": 105.7, "gamma": 102.61}, "sites": [["Ba", "2i", 0.1714, 0.3678, 0.3833], ["Ba", "2i", 0.2041, 0.2246, 0.733], ["Ba", "2i", 0.2548, 0.9189, 0.1104], ["Mn", "2i", 0.2024, 0.4885, 0.0905], ["Mn", "2i", 0.4001, 0.8392, 0.4876], ["Mn", "2i", 0.415, 0.6758, 0.8258], ["N", "2i", 0.1752, 0.5759, 0.8959], ["N", "2i", 0.2604, 0.2447, 0.0562], ["N", "2i", 0.2751, 0.0213, 0.4424], ["N", "2i", 0.3477, 0.6689, 0.3079], ["N", "2i", 0.3338, 0.7467, 0.6486]], "relaxed_in": "r²SCAN", "starting_structure": "a calculated one from the Alexandria database"}, "ground_state": {"method": "r²SCAN", "program": "our DFT code", "energy_above_hull_meV_per_atom": 62, "magnetic_order": "antiferromagnetic"}, "notes_on_the_results": {"notes": ["The highest energy at which Ba 5p holds most of the states is −12.35 eV, and the next band begins 6.45 eV above that.", "The remaining notes are on the crystal's structure and ground state.", "Calculated moments can open a gap as narrow as this crystal's in one that is really a metal, as r²SCAN's do in TaSe₂, though a real gap may also be wider."]}, "run_times": {"this_property": ["Our DFT code, r²SCAN single point with density of states, 2 runs (44 atoms, 48 k-points, 294-point k-mesh for the density of states, spin-polarised): 11 to 12 min each on 16 vCPUs (AMD EPYC).", "Of these, the runs added for the analysis of the shells (methods run: r²SCAN) used 3.1 vCPU-hours.", "Of these, the runs added for the analysis of the band edges (methods run: r²SCAN) used 3.2 vCPU-hours.", "A calculation may also rest on runs that weren't added for it."]}}